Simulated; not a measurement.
{"material": "GaN with Zn on 12.5% of the cation sites and Mo on 4.17% of the cation sites, stress-free", "series": ["GaN with 3n Zn on cation sites and n Mo on cation sites, in a cell of 48 formula units, stress-free: the number n changes"], "method": "Plane-wave PAW DFT in our DFT code, with static nuclei, in a neutral periodic cell of 48 formula units, Ga40Zn6Mo2N48. Structures were searched with the learned potential PET-MAD, which also proposed the steps, and relaxed on r²SCAN+rVV10's forces at the k-point (¼, ¼, ¼). Values in r²SCAN, PBEsol and LDA are each relaxed again in that functional, on its own lattice, and HSE06's are single points on the r²SCAN+rVV10 structures. Energies, gaps and charges are taken on four k-points that include Γ, after a search for lower electronic states, which also tries spin in the main method, and in the others if the gap is narrow. A gap is between the last filled and the first empty level there, a defect's included. The smooth cutoff is centred at 570 eV, or 510 eV in HSE06. The cell's size and c/a are free, and it keeps its hexagonal or cubic shape. The cations are in one fixed quasi-random arrangement. Coordinations are Hoppe's effective ones, with their weighted bond lengths. The layered structure is the wurtzite's own cell, relaxed with each column's mean buckling held at zero, so it needn't be a minimum. Rock salt and zinc blende have a quasi-random arrangement of their own. Two cells' levels are lined up by the mean electrostatic potential at their N atoms. There is no vibrational, surface or interface energy.", "known_errors": ["The checks against measurements give mean differences, for r²SCAN+rVV10 unless another method is named. Our marks were set beforehand. A value's is in brackets, and changes between compositions or stresses have to be within 50% of their size, with 80% going the right way.", "The lattice constant a, against AlScN and GaScN films: 0.8% off on 13 values (mark 1%); the changes are 31% off; 9 of 9 go the right way. This met our marks.", "The ratio c/a, against AlScN, AlBN, GaScN and ZnMgO films: 0.9% off on 20 values (mark 1.5%); the changes are 33% off; 12 of 12 go the right way. This met our marks.", "The HSE06 gap, against AlScN, AlBN, AlYN and ZnMgO films: 12% off on 13 values (mark 10%); the changes are 39% off; 7 of 8 go the right way. This missed our marks.", "The dopant's share past which rock salt is lower than wurtzite, against where it first appears in films: 33% off on 4 values (mark 25%). This missed our marks. It's 49% against 35 to 40% in AlScN, 37% against 58% in ZnMgO, and 19% against 30% in AlCrN.", "Other dopants weren't checked, nor the effects of vacancies or strain.", "VASP's r²SCAN+rVV10 differs by 1% on 7 energies (of 339 meV per formula unit on average).", "In undoped crystals, on 33 energies (of 350 meV per formula unit on average), the differences from the RPA are 3% for r²SCAN+rVV10, 5% for r²SCAN, 9% for PBEsol, 6% for LDA and 4% for HSE06.", "A doped cell's stress-free phases are searched twice, the second time harder. So a lower form may remain.", "Another quasi-random arrangement of the dopants changed 36 energies between phases by 5% on average, and 27 meV per formula unit at most."], "energy_over_the_wurtzite_phase_meV_per_formula_unit": {"layered hexagonal (held flat)": {"r²SCAN+rVV10": 365.4, "r²SCAN": 371.9, "PBEsol": 345.6, "LDA": 358.8, "HSE06": 367.0, "methods_agree_on_the_sign": "yes"}, "rock salt": {"r²SCAN+rVV10": 737.2, "r²SCAN": 791.9, "PBEsol": 710.9, "LDA": 725.4, "HSE06": 799.8, "methods_agree_on_the_sign": "yes"}, "zinc blende": {"r²SCAN+rVV10": 4.6, "r²SCAN": 5.1, "PBEsol": 2.1, "LDA": 0.8, "HSE06": 10.0, "methods_agree_on_the_sign": "too close to tell"}}, "lowest_of_these": {"r²SCAN+rVV10": "wurtzite", "r²SCAN": "wurtzite", "PBEsol": "wurtzite", "LDA": "wurtzite or zinc blende (within 2 meV)", "HSE06": "wurtzite"}, "changes": {"from": "GaN, stress-free", "the layered hexagonal (held flat) phase's energy over the wurtzite phase's, in meV per formula unit": {"r²SCAN+rVV10": -124.8, "r²SCAN": -123.5, "PBEsol": -122.5, "LDA": -128.2, "HSE06": -122.7, "methods_agree_on_the_sign": "yes"}, "the rock salt phase's energy over the wurtzite phase's, in meV per formula unit": {"r²SCAN+rVV10": -154.1, "r²SCAN": -155.2, "PBEsol": -149.6, "LDA": -155.2, "HSE06": -155.3, "methods_agree_on_the_sign": "yes"}, "the zinc blende phase's energy over the wurtzite phase's, in meV per formula unit": {"r²SCAN+rVV10": -9.1, "r²SCAN": -8.9, "PBEsol": -9.5, "LDA": -10.0, "HSE06": -8.9, "methods_agree_on_the_sign": "yes"}, "the wurtzite phase's gap, in eV": {"r²SCAN+rVV10": -1.67, "r²SCAN": -1.62, "PBEsol": -1.35, "LDA": -1.66, "HSE06": -1.79, "methods_agree_on_the_sign": "yes"}, "the wurtzite phase's last filled and first empty levels, in eV": {"HSE06": [0.81, -0.99]}}, "phases": {"wurtzite": {"search": "PET-MAD relaxed 51 starts, of which 51 kept this phase, and r²SCAN+rVV10 refined 2.", "r²SCAN+rVV10": {"a_A": 3.2, "c_A": 5.192, "c_over_a": 1.622, "mean_u": 0.378, "least_and_most_buckling_of_a_column_A": [0.54, 0.69], "volume_per_cation_site_A3": 23.03, "by_element": {"Ga": {"coordination": 3.9, "bond_A": 1.941, "bader_charge_e": 1.66}, "Zn": {"coordination": 3.9, "bond_A": 2.016, "bader_charge_e": 1.12}, "Mo": {"coordination": 3.9, "bond_A": 1.871, "bader_charge_e": 2.25}, "N": {"coordination": 3.9, "bond_A": 1.947, "bader_charge_e": -1.62}}}, "r²SCAN": {"a_A": 3.208, "c_A": 5.204}, "PBEsol": {"a_A": 3.204, "c_A": 5.202}, "LDA": {"a_A": 3.174, "c_A": 5.154}, "gap_eV": {"r²SCAN+rVV10": 0.7, "r²SCAN": 0.74, "PBEsol": 0.54, "LDA": 0.47, "HSE06": 1.47}}, "layered hexagonal (held flat)": {"r²SCAN+rVV10": {"a_A": 3.315, "c_A": 4.732, "c_over_a": 1.428, "mean_u": 0.5, "least_and_most_buckling_of_a_column_A": [0.0, 0.0], "volume_per_cation_site_A3": 22.51, "by_element": {"Ga": {"coordination": 3.6, "bond_A": 1.942, "bader_charge_e": 1.69}, "Zn": {"coordination": 3.5, "bond_A": 2.001, "bader_charge_e": 1.14}, "Mo": {"coordination": 3.6, "bond_A": 1.875, "bader_charge_e": 2.26}, "N": {"coordination": 3.5, "bond_A": 1.944, "bader_charge_e": -1.65}}}, "r²SCAN": {"a_A": 3.317, "c_A": 4.769}, "PBEsol": {"a_A": 3.318, "c_A": 4.751}, "LDA": {"a_A": 3.289, "c_A": 4.701}, "gap_eV": {"r²SCAN+rVV10": 0.88, "r²SCAN": 0.93, "PBEsol": 0.74, "LDA": 0.67, "HSE06": 1.71}, "last_filled_and_first_empty_levels'_shifts_from_the_wurtzite_phase_eV": {"HSE06": [0.01, 0.26]}}, "rock salt": {"search": "PET-MAD relaxed 51 starts, of which 51 kept this phase, and r²SCAN+rVV10 refined 3.", "r²SCAN+rVV10": {"a_A": 4.24, "volume_per_cation_site_A3": 19.06, "by_element": {"Ga": {"coordination": 5.8, "bond_A": 2.103, "bader_charge_e": 1.75}, "Zn": {"coordination": 5.8, "bond_A": 2.181, "bader_charge_e": 1.22}, "Mo": {"coordination": 4.6, "bond_A": 1.962, "bader_charge_e": 2.31}, "N": {"coordination": 5.7, "bond_A": 2.105, "bader_charge_e": -1.71}}}, "r²SCAN": {"a_A": 4.251}, "PBEsol": {"a_A": 4.249}, "LDA": {"a_A": 4.209}, "gap_eV": {"r²SCAN+rVV10": 1.17, "r²SCAN": 1.24, "PBEsol": 0.89, "LDA": 0.88, "HSE06": 1.86}, "last_filled_and_first_empty_levels'_shifts_from_the_wurtzite_phase_eV": {"HSE06": [-0.41, -0.01]}}, "zinc blende": {"search": "PET-MAD relaxed 51 starts, of which 51 kept this phase, and r²SCAN+rVV10 refined 2.", "r²SCAN+rVV10": {"a_A": 4.516, "volume_per_cation_site_A3": 23.03, "by_element": {"Ga": {"coordination": 3.9, "bond_A": 1.943, "bader_charge_e": 1.65}, "Zn": {"coordination": 3.7, "bond_A": 2.002, "bader_charge_e": 1.11}, "Mo": {"coordination": 3.9, "bond_A": 1.868, "bader_charge_e": 2.24}, "N": {"coordination": 3.9, "bond_A": 1.947, "bader_charge_e": -1.61}}}, "r²SCAN": {"a_A": 4.527}, "PBEsol": {"a_A": 4.523}, "LDA": {"a_A": 4.48}, "gap_eV": {"r²SCAN+rVV10": 0.59, "r²SCAN": 0.62, "PBEsol": 0.44, "LDA": 0.37, "HSE06": 1.33}, "last_filled_and_first_empty_levels'_shifts_from_the_wurtzite_phase_eV": {"HSE06": [0.02, -0.11]}}}, "r²SCAN+rVV10_structure_of_the_wurtzite_phase": {"cell_A": [[9.601, 0.0, 0.0], [0.0, 11.087, 0.0], [0.0, 0.0, 10.385]], "fractional_positions": {"Ga": "0.0069 0.0025 0.0044; 0.1653 0.2518 0.0034; 0.9995 0.1666 0.2526; 0.1646 0.4170 0.2520; 0.0023 0.9996 0.4983; 0.1665 0.2518 0.4977; 0.0002 0.1657 0.7496; 0.1605 0.4138 0.7517; 0.0014 0.5019 0.0033; 0.1674 0.7487 0.0045; 0.0033 0.6661 0.2501; 0.1658 0.9131 0.2529; 0.0005 0.5008 0.4974; 0.1680 0.7509 0.4992; 0.0030 0.6686 0.7496; 0.1667 0.9145 0.7484; 0.3260 0.0017 0.0039; 0.4932 0.2488 0.0062; 0.3299 0.1667 0.2533; 0.5001 0.4194 0.2501; 0.4981 0.2500 0.4890; 0.3257 0.1624 0.7509; 0.3251 0.5038 0.0068; 0.4982 0.7389 0.0075; 0.4881 0.9091 0.2546; 0.5000 0.7495 0.4991; 0.4981 0.9170 0.7401; 0.8411 0.2546 0.0058; 0.6690 0.1761 0.2523; 0.6663 0.9981 0.4949; 0.8352 0.2520 0.4982; 0.6721 0.1651 0.7439; 0.8393 0.4165 0.7499; 0.6730 0.5018 0.0061; 0.8354 0.7415 0.0058; 0.8435 0.9098 0.2526; 0.6683 0.5012 0.4885; 0.8338 0.7472 0.4974; 0.6667 0.6750 0.7500; 0.8358 0.9154 0.7403", "Zn": "0.3319 0.9990 0.4989; 0.3334 0.6660 0.2540; 0.3320 0.5033 0.4854; 0.3325 0.6758 0.7497; 0.8338 0.4204 0.2526; 0.6647 0.6658 0.2525", "Mo": "0.5003 0.4151 0.7478; 0.6677 0.9995 0.9971", "N": "0.0000 0.0012 0.1887; 0.1645 0.2483 0.1888; 0.9990 0.1660 0.4404; 0.1601 0.4144 0.4386; 0.9996 0.0011 0.6893; 0.1655 0.2496 0.6888; 0.9999 0.1664 0.9379; 0.1657 0.4159 0.9375; 0.0054 0.5026 0.1862; 0.1622 0.7533 0.1872; 0.9998 0.6662 0.4386; 0.1602 0.9154 0.4370; 0.0013 0.5014 0.6891; 0.1605 0.7531 0.6868; 0.0001 0.6671 0.9369; 0.1659 0.9163 0.9382; 0.3315 0.0018 0.1888; 0.4996 0.2470 0.1889; 0.3321 0.1721 0.4383; 0.5064 0.4139 0.4386; 0.3330 0.0002 0.6969; 0.5001 0.2501 0.6915; 0.3322 0.1674 0.9392; 0.4994 0.4135 0.9309; 0.3325 0.4908 0.1881; 0.5007 0.7558 0.1850; 0.3338 0.6734 0.4464; 0.5063 0.9159 0.4362; 0.3421 0.4877 0.7002; 0.5062 0.7547 0.6889; 0.3326 0.6652 0.9422; 0.5064 0.9217 0.9413; 0.6683 0.0010 0.1739; 0.8346 0.2439 0.1875; 0.6679 0.1656 0.4387; 0.8338 0.4166 0.4488; 0.6678 0.0014 0.6882; 0.8336 0.2506 0.6901; 0.6656 0.1638 0.9392; 0.8339 0.4162 0.9367; 0.6607 0.4956 0.1843; 0.8388 0.7516 0.1872; 0.6675 0.6664 0.4477; 0.8335 0.9167 0.4383; 0.6617 0.4995 0.6945; 0.8350 0.7501 0.6891; 0.6678 0.6661 0.9369; 0.8293 0.9190 0.9387"}}, "run_times": ["one phase's search with PET-MAD, and its r²SCAN+rVV10 relaxations in our DFT code, 6 runs (96 atoms): 96 to 582 s each on 8 vCPUs (AMD EPYC, Intel Xeon).", "one route's r²SCAN+rVV10 relaxations and elastic bands in our DFT code, with starts and steps from PET-MAD (96 atoms): 869 s on 8 vCPUs (Intel Xeon).", "r²SCAN+rVV10 single points in our DFT code, with a search for lower electronic states and Bader charges (96 atoms): 1,548 s on 8 vCPUs (AMD EPYC 9755).", "the phases, bands and saddle relaxed again in r²SCAN, in our DFT code, with steps from PET-MAD (96 atoms): 683 s on 8 vCPUs (AMD EPYC).", "r²SCAN single points in our DFT code, with a search for lower electronic states (96 atoms): 960 s on 8 vCPUs (Intel Xeon).", "the phases, bands and saddle relaxed again in PBEsol, in our DFT code, with steps from PET-MAD (96 atoms): 1,922 s on 8 vCPUs (Intel Xeon).", "PBEsol single points in our DFT code, with a search for lower electronic states (96 atoms): 383 s on 8 vCPUs (AMD EPYC).", "the phases, bands and saddle relaxed again in LDA, in our DFT code, with steps from PET-MAD (96 atoms): 647 s on 8 vCPUs (AMD EPYC).", "LDA single points in our DFT code, with a search for lower electronic states (96 atoms): 411 s on 8 vCPUs (AMD EPYC).", "HSE06 single points in our DFT code, with a search for lower electronic states (96 atoms): 167 s on one H100."]}